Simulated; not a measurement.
{"reaction": "[Ru(H₂O)₆]³⁺ + C₃H₆NO₂⁻ ⇌ [Ru(C₃H₆NO₂)(H₂O)₄]²⁺ + 2 H₂O", "what": "Binding of C₃H₆NO₂⁻, to give Ru(III) with 1 × L-alaninate, at a net charge of +2", "ligand": {"name": "L-alaninate", "as_a_neutral_molecule": "C₃H₇NO₂", "SMILES_without_its_movable_protons,_and_with_its_donors_numbered": "[NH2:1][C@@H](C)C([O-:2])=[O:3]"}, "about": "An equilibrium in water at 25 °C and infinite dilution, of the sort that decides what wet etches, cleans and polishes dissolve and keep in solution. A complex here has one central atom, and is given in its lowest form found, with whatever number of bound waters that has. Ions and ligands are crossed to fill series, so many of these species would really precipitate, polymerise or react further, or form too slowly to be seen, and none of that is considered.", "series": ["Binding of C₃H₆NO₂⁻, to give M(III) with 1 × L-alaninate, at a net charge of +2", "Binding of L, with a charge of −1, to give Ru(III) with 1 × L, at a net charge of +2", "Binding of C₃H₆NO₂⁻, to give Ru(III) with n × L-alaninate, at a net charge of +3 − n"], "method": {"solvent": "There are two models of the water, both inside a continuum. The fuller one gives each solute 12 explicit outer waters, beyond any that are bound to its centre. The other has no outer waters. The continuum has no hydrogen bonds, and hydrates small or highly charged ions too weakly, so without outer waters a reaction that neutralises charge is often too favourable by many powers of ten.", "structures": "The learned potential OrbMol-v2, with a cheap continuum and corrections from DFT, searched the number of bound waters, the donors, the protons' places, the shape and the conformation. The lowest forms were then relaxed in B3LYP-D4 by PySCF, in C-PCM water with SMD's radii, with def2-SVP on H to F, def2-TZVP on heavier atoms (less the main groups' f functions), and diffuse functions on N, chalcogens and halogens. They were ranked by their free energy in ωB97M-V, the main method, less 8 kJ/mol for each bound water, which is our estimate of its gain from outer waters. The lowest was given outer waters, as were any close second and any likely form with one or two more bound waters, which may last only among outer ones. The lowest of those was then taken, by that method and the potential's vibrations, or by DFT's own where those were in doubt. It's used in every method. The model with no outer waters uses the form from which that cluster was begun, which needn't be its own lowest. Except under its clusters, a species is described below as it is with no outer waters.", "outer_waters": "The learned potential searched about 250 arrangements of the outer waters on that form, and B3LYP-D4 relaxed the whole of the likeliest cluster in which the solute keeps its protons and ligands. Its vibrations are from one-sided differences of DFT's forces, less the potential's estimate of their anharmonic error. A solute X has the chemical potential of X(H₂O)₁₂, less that of (H₂O)₁₂ at a twelfth of the liquid's concentration. One minimum so stands for the liquid's many arrangements. Bound waters may come off as it relaxes, which leaves more than 12 outer ones, and those further ones are subtracted at water's own chemical potential. The solute's conformation isn't searched again among the waters, so it may keep an inner hydrogen bond that they would really open. A free ligand, or an ion with only water's ligands, usually has the mean of two or three independent searches. Any CCSD(T) value with outer waters is ωB97M-V's, plus what CCSD(T) changes in the reaction without them, in which each proton is for this counted as H₃O⁺ less H₂O. There is none if a species has another form among the waters.", "free_energies": "All methods share the terms for nuclear motion: a rigid rotor with B3LYP-D4's unscaled harmonic vibrations, from differences of its forces, with Grimme's free-rotor entropy for modes under about 100 cm⁻¹. Small imaginary wavenumbers, which waters' nearly free turns often give, count as real. The terms include the spin's multiplicity and the symmetry number, which for a complex and its clusters is that of its donors on the nearest ideal polyhedron, halved if it's chiral and its ligand isn't. A linear complex has the whole molecule's, if that is larger. Other forms, conformers and orbital degeneracy aren't counted. Solutes are at 1 mol/L, and water is the pure liquid.", "energies": "Final energies are single points by PySCF, in the def2-TZVPD basis with density fitting, in SMD's continuum of water at 25 °C, with SMD18's radii for Br and I and at least 2 Å for each metal. Elements past Kr have def2's scalar-relativistic core potentials, and there is no other relativity, no spin–orbit coupling and no counterpoise correction. The second continuum is C-PCM, with 1.2 times the van der Waals radii (1.32 Å for H, and at least 2.4 Å for metals) and no surface tensions. The values in a vacuum are on the same structures. There most ions with two or more negative charges don't bind their last electrons, which only the basis holds in. Open shells are unrestricted. Several fillings of the centre's open shell were tried where its levels lie close.", "water": "With outer waters, a water molecule's chemical potential is the step from (H₂O)₁₂ to (H₂O)₁₃, by the means of about 16 searches of each. Without them, it's that of one molecule in the continuum, at 55.34 mol/L.", "properties": "Charges, spins and Wiberg's bond orders are of ωB97M-V's orbitals in SMD, in intrinsic atomic orbitals that are built on the free atoms' Hartree–Fock orbitals. The frontier levels are that calculation's too, where the lowest empty one is often a diffuse state, and the dipole is about the centre of mass.", "tests": "Of 464 species that were searched again with twice the starts, 13 came out over 14 kJ/mol lower with outer waters, which is 2.5 powers of ten in a constant, and 13 as much higher. The largest fall was 25 kJ/mol. Of 925 searches of outer waters on ions that had several, 1 ended over 25 kJ/mol above their middle one, or the lower of two. Such a stray is left out, but wouldn't be noticed in a complex with a ligand, which nearly always has only one. In 189 reactions with no outer waters, ωB97M-V/def2-QZVPPD was 2.9 kJ/mol from the main method on average (4.2% of their free energies' mean size). In 189 reactions with no outer waters, ωB97M-V by Psi4 was 0.9 kJ/mol from the main method on average (1.3% of their free energies' mean size).", "runs": "The runs below include those on rival forms, whose warnings needn't apply to the forms that are used."}, "results": [{"model": "with 12 outer waters", "equation": "[Ru(H₂O)₆]³⁺ + C₃H₆NO₂⁻ ⇌ [Ru(C₃H₆NO₂)(H₂O)₄]²⁺ + 2 H₂O", "known_error": "Against 553 binding constants that were measured, or follow from measured constants, ωB97M-V's values with 12 outer waters were 2.5 powers of ten off on average (50% of their mean size), with a mean error of +1.8. The other methods' average misses were: PBE0-D3(BJ) 3.3, r²SCAN-D4 2.9, CCSD(T) 2.5 (on 131). Between like-charged cases that differ only in the ion or the ligand, the 2741 changes were off by 67% of their measured mean size, and 92% of the 1754 of a power of ten or more had the right sign. Within one oxidation state, the 2708 changes were off by 67% of their measured mean size, and 92% of the 1736 of a power of ten or more had the right sign. The check of ωB97M-V, whose marks were 2 powers of ten, 50% and 85%, was missed. For the 172 with a ligand that we class, like this one, as binding by two donors, the mean error was +2.3, with a standard deviation of 1.8. For the 51 with this case's charges, the mean error was +0.3, with a standard deviation of 2.1. For the 2 with this ligand, the mean error was +3.1. Too few have this ion to give an error for those.", "scatter": "Independent searches of one solute's outer waters scatter by about 6 kJ/mol, which here is a standard deviation of about 1.3 in the value.", "log₁₀ K of binding": {"ωB97M-V": 15.9, "PBE0-D3(BJ)": 17.1, "r²SCAN-D4": 16.2}, "agreement": "The 3 methods agree in sign, and span 1.2, or 8% of ωB97M-V's value. They share the structures and the model of the water, whose errors aren't in that spread."}, {"model": "with no outer waters", "equation": "[Ru(H₂O)₆]³⁺ + C₃H₆NO₂⁻ ⇌ [Ru(C₃H₆NO₂)(H₂O)₄]²⁺ + 2 H₂O", "known_error": "Against 553 binding constants that were measured, or follow from measured constants, ωB97M-V's values with no outer waters were 9.3 powers of ten off on average (185% of their mean size), with a mean error of +9.3. The other methods' average misses were: PBE0-D3(BJ) 10.0, r²SCAN-D4 10.1, LC-ωPBE-D3(BJ) 10.4, CCSD(T) 9.1 (on 188). Between like-charged cases that differ only in the ion or the ligand, the 2741 changes were off by 121% of their measured mean size, and 93% of the 1754 of a power of ten or more had the right sign. Within one oxidation state, the 2708 changes were off by 120% of their measured mean size, and 93% of the 1736 of a power of ten or more had the right sign. The check of ωB97M-V, whose marks were 2 powers of ten, 50% and 85%, was missed. For the 172 with a ligand that we class, like this one, as binding by two donors, the mean error was +9.8, with a standard deviation of 4.6. For the 51 with this case's charges, the mean error was +10.5, with a standard deviation of 5.4. For the 2 with this ligand, the mean error was +9.5. Too few have this ion to give an error for those.", "log₁₀ K of binding": {"ωB97M-V": 29.0, "PBE0-D3(BJ)": 31.1, "r²SCAN-D4": 31.0, "LC-ωPBE-D3(BJ)": 30.7}, "agreement": "The 4 methods agree in sign, and span 2.1, or 7% of ωB97M-V's value. They share the structures and the model of the water, whose errors aren't in that spread.", "in_another_continuum": {"ωB97M-V in C-PCM": 39.7}}], "free_energy's_parts_kJ_per_mol": {"ωB97M-V energy in a vacuum": -1361.8, "ωB97M-V SMD solvation": 1213.9, "B3LYP-D4 nuclear motion, with spin and symmetry": -17.7, "total with no outer waters": -165.6, "ωB97M-V change to the model with outer waters": 74.9, "total with 12 outer waters": -90.8}, "species": [{"species": "[Ru(H₂O)₆]³⁺", "spin": "doublet", "spins_tried": ["doublet"], "ωB97M-V_⟨S²⟩": 0.752, "coordination_number": 6, "shape": "octahedral", "bonds_to_the_centre": [{"donor": "H₂O", "B3LYP-D4_lengths_Å": [2.025, 2.026, 2.033, 2.034, 2.084, 2.084], "ωB97M-V_bond_orders": [0.41, 0.41, 0.41, 0.41, 0.35, 0.35]}], "ωB97M-V_charges_e": {"Ru": 1.47, "H₂O, on average": 0.26}, "ωB97M-V_spin_on_the_centre": 0.92, "most_positive_proton": {"on": "O", "ωB97M-V_charge_e": 0.459, "B3LYP-D4_bond_length_Å": 0.975}, "ωB97M-V_levels_eV": {"highest filled": -10.667, "lowest empty": -1.834}, "ωB97M-V_dipole_D": 0.03, "ωB97M-V_SMD_solvation_energy_kJ_per_mol": -1990.6, "B3LYP-D4_zero_point_energy_kJ_per_mol": 409.2, "symmetry_number": 24, "searched": {"relaxations by the learned potential": 396, "constitutions ranked by DFT": 6, "forms that DFT began to relax": 10}, "its_clusters_with_outer_waters": [{"hydrogen_bonds_given_to_the_outer_waters": 12, "hydrogen_bonds_taken_from_them": 2, "ωB97M-V_charge_on_them_e": 0.99, "B3LYP-D4_bonds_to_the_centre_Å": {"H₂O": [2.018, 2.02, 2.039, 2.05, 2.105, 2.11]}, "ωB97M-V_chemical_potential_less_that_with_no_outer_waters_kJ_per_mol": -108.7}, {"hydrogen_bonds_given_to_the_outer_waters": 12, "hydrogen_bonds_taken_from_them": 2, "ωB97M-V_charge_on_them_e": 0.98, "B3LYP-D4_bonds_to_the_centre_Å": {"H₂O": [2.026, 2.027, 2.041, 2.057, 2.096, 2.103]}, "ωB97M-V_chemical_potential_less_that_with_no_outer_waters_kJ_per_mol": -104.3}, {"hydrogen_bonds_given_to_the_outer_waters": 12, "hydrogen_bonds_taken_from_them": 2, "ωB97M-V_charge_on_them_e": 1.02, "B3LYP-D4_bonds_to_the_centre_Å": {"H₂O": [2.021, 2.027, 2.031, 2.058, 2.094, 2.121]}, "ωB97M-V_chemical_potential_less_that_with_no_outer_waters_kJ_per_mol": -104.6}]}, {"species": "C₃H₆NO₂⁻", "spin": "singlet", "most_positive_proton": {"on": "N", "ωB97M-V_charge_e": 0.291, "B3LYP-D4_bond_length_Å": 1.022}, "ωB97M-V_most_negative_donor's_charge_e": -0.79, "ωB97M-V_levels_eV": {"highest filled": -9.095, "lowest empty": 1.22}, "ωB97M-V_dipole_D": 9.44, "ωB97M-V_SMD_solvation_energy_kJ_per_mol": -305.9, "B3LYP-D4_zero_point_energy_kJ_per_mol": 247.6, "symmetry_number": 1, "searched": {"relaxations by the learned potential": 176, "constitutions ranked by DFT": 1, "forms that DFT began to relax": 3}, "its_clusters_with_outer_waters": [{"hydrogen_bonds_given_to_the_outer_waters": 0, "hydrogen_bonds_taken_from_them": 6, "ωB97M-V_charge_on_them_e": -0.46, "ωB97M-V_chemical_potential_less_that_with_no_outer_waters_kJ_per_mol": -16.1}, {"hydrogen_bonds_given_to_the_outer_waters": 0, "hydrogen_bonds_taken_from_them": 7, "ωB97M-V_charge_on_them_e": -0.47, "ωB97M-V_chemical_potential_less_that_with_no_outer_waters_kJ_per_mol": -20.1}, {"hydrogen_bonds_given_to_the_outer_waters": 0, "hydrogen_bonds_taken_from_them": 5, "ωB97M-V_charge_on_them_e": -0.43, "ωB97M-V_chemical_potential_less_that_with_no_outer_waters_kJ_per_mol": -13.7}]}, {"species": "[Ru(C₃H₆NO₂)(H₂O)₄]²⁺", "spin": "doublet", "spins_tried": ["doublet"], "ωB97M-V_⟨S²⟩": 0.752, "coordination_number": 6, "shape": "octahedral", "opposite_each_other": ["H₂O and H₂O", "H₂O and amine N of C₃H₆NO₂", "H₂O and carboxyl O of C₃H₆NO₂"], "bonds_to_the_centre": [{"donor": "carboxyl O of C₃H₆NO₂", "B3LYP-D4_lengths_Å": [1.965], "ωB97M-V_bond_orders": [0.57]}, {"donor": "amine N of C₃H₆NO₂", "B3LYP-D4_lengths_Å": [2.067], "ωB97M-V_bond_orders": [0.49]}, {"donor": "H₂O", "B3LYP-D4_lengths_Å": [2.045, 2.05, 2.083, 2.147], "ωB97M-V_bond_orders": [0.39, 0.38, 0.33, 0.27]}], "ωB97M-V_charges_e": {"Ru": 1.35, "C₃H₆NO₂": -0.25, "H₂O, on average": 0.22}, "ωB97M-V_spin_on_the_centre": 0.91, "most_positive_proton": {"on": "O", "ωB97M-V_charge_e": 0.455, "B3LYP-D4_bond_length_Å": 0.974}, "ωB97M-V_levels_eV": {"highest filled": -9.956, "lowest empty": -1.316}, "ωB97M-V_dipole_D": 20.92, "ωB97M-V_SMD_solvation_energy_kJ_per_mol": -1021.0, "B3LYP-D4_zero_point_energy_kJ_per_mol": 531.7, "symmetry_number": 1, "searched": {"relaxations by the learned potential": 440, "constitutions ranked by DFT": 39, "forms that DFT began to relax": 18}, "other_forms": [{"form": "[Ru(C₃H₇NO₂)(OH)(H₂O)₄]²⁺", "spin": "doublet", "shape": "octahedral", "donors": {"carboxyl O of C₃H₇NO₂": 1, "H₂O": 4, "OH": 1}, "the_ligands'_movable_protons_are_on": {"amine N": 1}, "free_energy_above_it_with_no_outer_waters_kJ_per_mol": {"ωB97M-V": 24.9, "PBE0-D3(BJ)": 25.2, "r²SCAN-D4": 14.2, "LC-ωPBE-D3(BJ)": 31.3}}], "B3LYP-D4_harmonic_wavenumbers_cm⁻¹": "57 66 89 134 143 157 169 171 181 190 202 222 235 239 265 284 308 360 381 394 405 419 430 475 496 511 540 576 597 642 729 748 774 783 817 860 871 936 1023 1103 1136 1184 1244 1270 1352 1376 1388 1441 1446 1590 1596 1599 1604 1650 1711 3042 3070 3131 3148 3442 3509 3699 3703 3713 3724 3775 3777 3789 3794", "B3LYP-D4_atoms_Å": "Ru 0.000 0.000 0.000; N -1.846 0.398 -0.841; C -2.717 -0.807 -0.698; C -3.791 -0.880 -1.772; C -1.837 -2.056 -0.612; O -0.598 -1.860 -0.209; O -2.267 -3.177 -0.842; H -2.310 1.209 -0.420; H -1.736 0.626 -1.836; H -3.187 -0.733 0.297; H -4.439 -1.750 -1.600; H -3.337 -0.969 -2.771; H -4.413 0.027 -1.741; O 0.888 -0.086 -1.845; O 1.863 -0.562 0.907; O -0.808 0.073 1.877; O 0.642 1.973 0.189; H 2.028 -1.521 0.879; H 1.854 0.042 -1.853; H -1.604 0.608 2.045; H 1.313 2.165 0.868; H -0.182 0.245 2.603; H 2.647 -0.153 0.503; H -0.033 2.671 0.250; H 0.525 0.430 -2.587", "its_clusters_with_outer_waters": [{"hydrogen_bonds_given_to_the_outer_waters": 8, "hydrogen_bonds_taken_from_them": 2, "ωB97M-V_charge_on_them_e": 0.61, "B3LYP-D4_bonds_to_the_centre_Å": {"carboxyl O of C₃H₆NO₂": [1.983], "amine N of C₃H₆NO₂": [2.072], "H₂O": [2.015, 2.048, 2.067, 2.131]}, "ωB97M-V_chemical_potential_less_that_with_no_outer_waters_kJ_per_mol": -65.7}], "the_first_cluster's_B3LYP-D4_atoms_Å": "Ru 0.000 0.000 0.000; N -1.877 0.332 -0.813; C -2.835 -0.679 -0.274; C -3.962 -0.985 -1.249; C -2.063 -1.917 0.194; O -0.811 -1.740 0.500; O -2.603 -3.018 0.327; H -2.239 1.273 -0.639; H -1.821 0.238 -1.832; H -3.250 -0.252 0.654; H -4.677 -1.687 -0.800; H -3.565 -1.430 -2.175; H -4.498 -0.058 -1.502; O 0.534 -0.868 -1.777; O 1.843 -0.515 0.936; O -0.602 0.810 1.744; O 0.856 1.776 -0.622; H 2.065 -1.469 0.891; H 1.355 -1.444 -1.770; H -1.180 1.633 1.738; H 1.746 1.973 -0.219; H -0.001 0.765 2.544; H 2.610 0.030 0.661; H 0.267 2.583 -0.638; H 0.564 -0.220 -2.535; O 1.256 -2.210 3.660; H 1.511 -2.561 2.780; H 1.876 -2.618 4.283; O 1.926 -3.280 1.038; H 2.618 -3.906 1.299; H 1.093 -3.816 0.947; O -0.951 3.689 -0.836; H -1.346 3.404 -1.705; H -0.691 4.616 -0.946; O -0.376 -4.749 0.896; H -1.163 -4.192 0.701; H -0.385 -5.444 0.221; O 1.005 0.488 3.816; H 1.150 -0.496 3.786; H 0.595 0.669 4.676; O 1.960 1.426 -5.701; H 2.775 0.898 -5.698; H 2.258 2.331 -5.890; O -1.812 2.732 -3.207; H -2.598 2.168 -3.154; H -1.060 2.117 -3.383; O 3.019 2.246 3.138; H 2.348 1.583 3.431; H 3.812 2.054 3.662; O 3.251 1.767 0.499; H 4.058 2.137 0.112; H 3.256 2.006 1.465; O 0.486 1.200 -3.417; H 1.057 1.302 -4.220; H 0.925 1.688 -2.696; O -2.163 2.880 1.473; H -2.125 3.576 2.147; H -1.787 3.282 0.652; O 2.527 -2.585 -1.635; H 2.383 -2.911 -0.717; H 3.417 -2.200 -1.627"}], "run_times": ["a search by a learned potential (OrbMol-v2, with a cheap continuum), with single points by B3LYP-D4 in C-PCM water in PySCF, 4 runs (3 to 19 atoms): 18 to 195 s each on 8 vCPUs (AMD EPYC).", "relaxation of the likeliest forms by B3LYP-D4 in C-PCM water, in PySCF, 2 runs (19 atoms): 747 to 863 s each on 8 vCPUs (AMD EPYC).", "a search by a learned potential (OrbMol-v2, with a cheap continuum), with single points and forces by B3LYP-D4 in C-PCM water in PySCF (19 atoms): 160 s on 8 vCPUs (Intel Xeon).", "relaxation of the likeliest forms by B3LYP-D4 in C-PCM water, in PySCF, 2 runs (3 to 12 atoms): 17 to 123 s each on 4 vCPUs (AMD EPYC).", "vibrations by B3LYP-D4 in C-PCM water, in PySCF, 2 runs (3 to 12 atoms): 5 to 163 s each on 4 vCPUs (AMD EPYC, Intel Xeon).", "def2-TZVPD single points in PySCF, in four functionals in SMD water, and in ωB97M-V also in C-PCM and a vacuum, 12 runs (3 to 28 atoms): 11 to 1,711 s each on 4 vCPUs (AMD EPYC, Intel Xeon).", "vibrations by B3LYP-D4 in C-PCM water, in PySCF, 3 runs (19 to 28 atoms): 388 to 1,058 s each on 16 vCPUs (AMD EPYC).", "a search of outer waters by a learned potential (OrbMol-v2, with a cheap continuum), 7 runs (48 to 61 atoms): 809 to 1,370 s each on 32 vCPUs (AMD EPYC).", "relaxation with outer waters by B3LYP-D4 in C-PCM water, in PySCF, 6 runs (48 to 55 atoms): 625 to 1,447 s each on 16 vCPUs (AMD EPYC, Intel Xeon).", "vibrations with outer waters by B3LYP-D4 in C-PCM water, in PySCF, 17 runs (48 to 61 atoms): 1,477 to 2,168 s each on 32 vCPUs (AMD EPYC, Intel Xeon).", "def2-TZVPD single points in PySCF, in three functionals in SMD water, 6 runs (48 to 55 atoms): 657 to 2,246 s each on 16 vCPUs (AMD EPYC, Intel Xeon).", "a search by a learned potential (OrbMol-v2, with a cheap continuum), with single points and forces by B3LYP-D4 in C-PCM water in PySCF, 2 runs (28 atoms): 697 to 962 s each on 16 vCPUs (AMD EPYC, Intel Xeon).", "relaxation of the likeliest forms by B3LYP-D4 in C-PCM water, in PySCF, 2 runs (28 atoms): 1,364 to 1,581 s each on 16 vCPUs (AMD EPYC).", "relaxation with outer waters by B3LYP-D4 in C-PCM water, in PySCF (61 atoms): 1,275 s on 32 vCPUs (Intel Xeon).", "def2-TZVPD single points in PySCF, in three functionals in SMD water (61 atoms): 1,262 s on 32 vCPUs (AMD EPYC)."]}